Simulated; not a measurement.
{"material": "amorphous Sn₃₆Zr₂₆Mg₂₀Ga₁₈ oxide", "family": "amorphous oxide semiconductors", "design": {"base": "Sn", "second": "Zr", "second_percent": 26, "third": "Mg", "third_percent": 20, "fourth": "Ga", "fourth_percent": 18}, "nominal_atomic_percent": {"Ga": 6.64, "Mg": 7.38, "O": 63.1, "Sn": 13.28, "Zr": 9.59}, "method": "The learned potential PET-MAD-S 1.6 cooled 6 melts of about 99 atoms (starting temperature 3700 to 4300 K) at 81 to 94 K/ps, with its pressure corrected to DFT's, to 45% of their starting temperature, and then to 300 K in a few ps. r²SCAN+rVV10 then relaxed each glass's atoms and volume at 0 K. Springs kept the hot anions from pairing. So fast a quench leaves more disorder than a real glass has, and the composition may really crystallise or unmix. VASP then calculated the cells in r²SCAN+rVV10 at one k-point, without spin. A cell counts as relaxed if no force is over 0.15 eV/Å. A learned potential proposes how the ions follow a strain or a field, and directions in which it slides are pinned. That can leave one cell's modulus a fifth too high. The moduli are Voigt's averages, an upper bound. Neighbours are counted within 1.32 times the cation's usual distance to its three nearest anions, and their means are over the cations. The mean bond length averages each kind of bond's median. The formation energy is from the elements' crystals and molecules, whose runs had their own cutoff and k-meshes, with no correction. The electrons' responses are plain r²SCAN's. The spectrum is of independent electrons on a finer mesh, with the empty bands raised by HSE06's shift. Tauc's line is fitted where α is 30,000 to 200,000 per cm, and no gap is given where it ends well below the cells' lowest transitions. The index is at 633 nm, from ε∞ in a finite field, with that spectrum's dispersion.", "check_against_measurements": {"summary": "Against measurements on dense films and bulk glasses of oxides and oxynitrides, this method's mean error, and its root-mean-square error in a change, were: density 1% low and 5% (45 cases); Young's modulus 18% low and 21% (29 cases); index 1% high and 3% (34 cases); dielectric constant κ 3% low and 37% (76 cases); Tauc gap 13% low and 23% (31 cases, and 1 with no value). Over amorphous materials of all sorts, they were 1% high and 2% for 50 bond lengths, and 1% high and 13% for 53 coordination numbers. No formation energy or thermal conductivity was compared.", "properties": {"density": {"bar": "met", "least_change_taken_as_resolved": "12%"}, "Young's modulus": {"bar": "missed, with an error in a change of 21% (23% among films), against a bar of 11% and 64% for predicting no change", "least_change_taken_as_resolved": "26%"}, "refractive index": {"bar": "missed, with an error in a change of 4.1% among films, against a bar of 3.5% and 19% for predicting no change", "least_change_taken_as_resolved": "7%"}, "dielectric constant κ": {"bar": "missed, with an error in a change of 37% (45% among films), against a bar of 15% and 90% for predicting no change", "least_change_taken_as_resolved": "57%"}, "mean bond length": {"bar": "missed, with an error in a change of 2.7% among films, against a bar of 2% and 22% for predicting no change", "least_change_taken_as_resolved": "4%"}, "mean coordination number": {"bar": "missed, with an error in a change of 13% (15% among films), against a bar of 10% and 69% for predicting no change", "least_change_taken_as_resolved": "17%"}}}, "density_g_per_cm3": {"mean": 5.444, "standard_error": 0.05, "cells": 6}, "youngs_modulus_gpa": {"mean": 121.921, "standard_error": 3.132, "cells": 6}, "refractive_index": {"mean": 1.98, "standard_error": 0.003, "cells": 4}, "static_dielectric_constant": {"mean": 14.839, "standard_error": 0.183, "cells": 4}, "mean_coordination": {"mean": 5.555, "standard_error": 0.055, "cells": 6}, "mean_bond_length_angstrom": {"mean": 2.051, "standard_error": 0.003, "cells": 6}, "formation_energy_ev_per_atom": {"mean": -2.5, "standard_error": 0.015, "cells": 6}, "reuss_lower_bound_on_youngs_modulus_gpa": 109.809, "neighbours": {"Ga": {"O": {"number": 4.575, "median_distance_angstrom": 1.897}}, "Mg": {"O": {"number": 5.205, "median_distance_angstrom": 2.046}}, "O": {"Ga": {"number": 0.487, "median_distance_angstrom": 1.897}, "Mg": {"number": 0.609, "median_distance_angstrom": 2.046}, "Sn": {"number": 1.199, "median_distance_angstrom": 2.053}, "Zr": {"number": 0.955, "median_distance_angstrom": 2.132}}, "Sn": {"O": {"number": 5.709, "median_distance_angstrom": 2.053}}, "Zr": {"O": {"number": 6.298, "median_distance_angstrom": 2.132}}}, "notes_on_the_results": {"remarks": ["HSE06's highest filled and lowest empty levels at Γ, which may be a defect's, lie 3.71, 3.76, 3.32, 3.59 eV apart in the cells. It puts the six levels on each side of the gap 1.14 eV further apart, on average, than r²SCAN does.", "No Tauc gap is given, since the fitted line ends below the cells' lowest transitions.", "The cells' own indices are 1.986, 1.981, 1.971, 1.984, and those cells' mean density is 5.367 g/cm³."]}, "run_times": ["melt and quench on the learned potential PET-MAD-S 1.6 (with VASP's single points, to correct its pressure), 6 runs (97 to 105 atoms): 2,832 to 5,718 s each on 16 vCPUs (AMD EPYC, Intel Xeon).", "r²SCAN+rVV10 relaxation in VASP, 6 runs (97 to 105 atoms): 476 to 1,902 s each on 16 vCPUs (AMD EPYC, Intel Xeon).", "r²SCAN response to a field in VASP, 4 runs (97 to 100 atoms): 1,462 to 1,931 s each on 16 vCPUs (AMD EPYC, Intel Xeon).", "r²SCAN+rVV10 force constants in VASP, 4 runs (97 to 100 atoms): 1,384 to 1,538 s each on 16 vCPUs (AMD EPYC, Intel Xeon).", "r²SCAN+rVV10 elastic constants in VASP, 6 runs (97 to 105 atoms): 1,782 to 2,848 s each on 16 vCPUs (AMD EPYC, Intel Xeon).", "HSE06 levels in VASP, 4 runs (97 to 100 atoms): 190 to 354 s each on 16 vCPUs (AMD EPYC, Intel Xeon).", "r²SCAN optical spectrum in VASP, 4 runs (97 to 100 atoms): 1,316 to 2,202 s each on 16 vCPUs (AMD EPYC, Intel Xeon)."]}